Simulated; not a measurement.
{"formula": "Hf3Zn3N", "space_group": "Fd-3m", "property": "surface energy and work function", "of": {"face": "(1 1 0)", "terminations": ["Zn, with 2 Hf at 0.20 Å beneath it as cut", "Hf2Zn3N, with Zn at 1.38 Å beneath it as cut"]}, "method": {"name": "r²SCAN on a slab", "program": "dft", "known_error": "In our r²SCAN tests, work functions were 0.2 eV too low on average and up to 0.7 (37 faces of 16 crystals), and five elements' mean surface energies within 21% of measurement; compounds' are untested."}, "notes": ["The surface stress is rough: in our test on one face of a metal, it went from 0.8 to 1.9 N/m with the mesh and the thickness.", "The cut breaks 19.8 Hf–Hf (3.15 to 3.17 Å), 17.9 Hf–Zn (2.85 to 3.09 Å), 13.9 Zn–Zn (2.57 to 2.75 Å) and 6.0 Hf–N (2.24 Å) bonds per nm², for the two new faces together.", "The slab's two sides differ, so its energy and stress are their means, and any pair of numbers is in the order of the terminations.", "The slab is bare and stoichiometric. A learned potential (PET-OMat) chose its cut and starting positions, from which r²SCAN relaxed it, with its middle held. A reconstruction may have been missed, and no other thickness was tried.", "The values leave out spin–orbit coupling."], "structure": {"origin_choice": 2, "cell": {"a": 11.941}, "sites": [["Hf", "48f", 0.4385, 0.125, 0.125], ["Zn", "16c", 0, 0, 0], ["Zn", "32e", 0.2065, 0.2065, 0.2065], ["N", "16d", 0.5, 0.5, 0.5]], "relaxed_in": "r²SCAN", "starting_structure": "a calculated one from the Materials Project", "slab": {"atoms": 84, "thickness_A": 12.7, "surface_cell": {"a": 8.44, "b": 11.94, "gamma": 90.0}}}, "values": {"mean_surface_energy_J_per_m2": 2.07, "work_function_eV": [3.77, 3.66], "mean_tensile_surface_stress_averaged_over_directions_N_per_m": 2.0, "outer_atoms_move_out_from_slab_middle_A": [{"Zn": -0.08}, {"N": -0.14, "Hf": {"least": -0.1, "greatest": 0.01}, "Zn": {"least": -0.16, "greatest": 0.0}}]}, "ground_state": {"method": "r²SCAN", "program": "dft", "energy_above_hull_meV_per_atom": 0, "magnetic_order": "none"}, "notes_on_the_results": {"notes": ["Another cut of this face gives 2.1 J/m², as the mean of its two sides."]}, "run_times": {"this_property": ["The learned potential PET-OMat, first guess at the structure, which DFT may not use (28 atoms): 9 s on 4 vCPUs (Intel Xeon).", "The learned potential PET-OMat, screening and relaxations of candidate slabs, 3 runs (at most 112 atoms): from 47 s (1 face) to 2.5 min (6 faces) on 16 vCPUs (Intel Xeon), summing to 4.9 min.", "r²SCAN relaxation in a fixed cell (56 atoms, 25 k-points, cell with vacuum, 6 steps): 6 s on one H100 GPU.", "r²SCAN relaxation in a fixed cell, 3 runs (cell with vacuum): from 1.9 min (56 atoms, 25 k-points, 5 steps) to 5.4 min (84 atoms, 20 k-points, 6 steps) on 16 vCPUs (AMD EPYC), summing to 9.3 min.", "r²SCAN single point, 6 runs: from 99 s (56 atoms, 49 k-points, cell with vacuum) to 4.3 min (28 atoms, 560 k-points) on 16 vCPUs (AMD EPYC), summing to 15 min.", "r²SCAN single point (28 atoms, 539 k-points): 7.3 min on 4 vCPUs (Intel Xeon Platinum 8488C).", "r²SCAN relaxation in a fixed cell, 2 runs (cell with vacuum, 7 steps): 3.7 min (56 atoms, 25 k-points) and 4.1 min (84 atoms, 20 k-points) on 16 vCPUs (AMD EPYC).", "r²SCAN single point, 2 runs (cell with vacuum): 2.6 min (56 atoms, 49 k-points) and 3.2 min (84 atoms, 35 k-points) on 16 vCPUs (AMD EPYC).", "Together these used 12 vCPU-hours and 6 s of an H100.", "These runs were for 6 cuts of its faces together."]}}